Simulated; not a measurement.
{"formula": "Rb3Ce2PuTe6", "space_group": "C2/m", "property": "a calculation that gave no result", "of": {"calculation": "an absorption spectrum", "settings": {"gap": "HSE06", "wavelength": 589, "thickness": 500}}, "method": {"name": "an absorption spectrum, for the crystal as relaxed in r²SCAN+rVV10", "program": "dft"}, "notes": ["The remaining notes are on the crystal's structure and ground state.", "r²SCAN leaves the 4f electron of trivalent Ce at the Fermi level, which can make an insulator a metal. A partly filled 4f shell has several states in r²SCAN, and a calculation can end in one that is up to 0.1 eV per atom above the lowest.", "A partly filled 5f shell has several states in r²SCAN, and a calculation can end in one that is up to 0.1 eV per atom above the lowest, with another gap and another ranking of the magnetic orders.", "Beside the open 4f shell of trivalent Ce, Eu or Yb, the gap in r²SCAN+rVV10 usually opens at the 4f levels, and was 4 to 8 times too narrow in our tests on five oxides.", "r²SCAN+rVV10 can choose the wrong magnetic order, or give one to a crystal that really has none."], "caution": "The crystal's structure or ground state is in some doubt; see the notes after the results.", "structure": {"cell": {"a": 8.04, "b": 14.003, "c": 8.813, "beta": 107.84}, "sites": [["Rb", "2a", 0, 0, 0], ["Rb", "4g", 0, 0.3322, 0], ["Ce", "4h", 0, 0.1664, 0.5], ["Pu", "2d", 0, 0.5, 0.5], ["Te", "4i", 0.2397, 0, 0.7071], ["Te", "8j", 0.2331, 0.3348, 0.7064]], "relaxed_in": "r²SCAN+rVV10", "starting_structure": "a calculated one from the Alexandria database"}, "ground_state": {"method": "r²SCAN+rVV10", "program": "dft", "energy_above_hull_meV_per_atom": 0, "magnetic_order": "ferrimagnetic", "kind_of_order_is_decided_in_this_method": false}, "notes_on_the_results": {"notes": ["The electrons settled in another state when the spectrum was calculated.", "The remaining notes are on the crystal's structure and ground state.", "The ground state's moments on plutonium are the spins alone, without the orbital moments that spin–orbit coupling brings. The real moments on plutonium, and their order, may be quite different, or they may vanish.", "The magnetic order is undecided, since the lowest states are too close to rank with confidence."]}, "run_times": {"this_calculation": ["r²SCAN+rVV10 single point with independent-particle optics (12 atoms, 100 k-points, 115 empty bands, k·p interpolation between the k-points, spin-polarised): 49 min on 16 vCPUs (Intel Xeon)."]}}